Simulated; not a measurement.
{"formula": "GdCoO3", "space_group": "Pnma", "property": "band gap", "method": {"name": "HSE06, without phonons or spin–orbit coupling", "program": "dft", "known_error": "In our tests on eight compounds of Cr, Fe, Co or Ni without moments, HSE06's gap was always wider than the measured one, by 0.5 to 2.3 eV, about as much as it lay above plain r²SCAN's."}, "notes": ["The least direct gap is taken within one spin.", "If this gap lies between the filled and the empty d levels of Co, HSE06 may overstate it, since in pyrite it sets such levels over 1 eV farther apart than GW does (Zhang and Jiang, 2021, Front. Chem. 9, 747972).", "HSE06 with spin–orbit coupling isn't set up here for magnets.", "Coordinates of k are in the reciprocal axes of the conventional cell.", "The remaining notes are on the crystal's structure and ground state.", "r²SCAN+U can choose the wrong magnetic order, or give one to a crystal that really has none."], "caution": "The crystal's structure or ground state is in some doubt; see the notes after the results.", "values": {"band_gap_eV": 3.02, "gap_type": "indirect", "valence_top_at": "zone-boundary point k = (0.5, 0, 0.5)", "conduction_bottom_at": "Γ", "least_direct_gap_eV": 3.09, "least_direct_gap_at": "zone-boundary point k = (0.5, 0, 0.5)", "band_gap_with_spin_orbit_eV": null, "sizes_of_the_largest_moments_within_atomic_spheres_μB": {"Gd": 6.87}}, "measured": ["Measured: ordered moment 7 μB (for Gd)."], "structure": {"cell": {"a": 5.413, "b": 7.458, "c": 5.245}, "sites": [["Gd", "4c", 0.0578, 0.25, 0.486], ["Co", "4a", 0, 0, 0], ["O", "4c", 0.4785, 0.25, 0.5879], ["O", "8d", 0.2062, 0.546, 0.7026]], "relaxed_in": "r²SCAN+U (U = 2.3 eV on Co)", "starting_structure": "a guess, made by putting other elements into another crystal's structure, and relaxing or resizing it with learned potentials"}, "ground_state": {"method": "r²SCAN+U", "program": "dft", "energy_above_hull_meV_per_atom": 0, "band_gap_eV": 1.8, "magnetic_order": "ferrimagnetic", "kind_of_order_is_decided_in_this_method": false}, "notes_on_the_results": {"notes": ["Both edges belong to the majority spin.", "The remaining notes are on the crystal's structure and ground state.", "Learned potentials relaxed some other structures of this formula and put them higher, and DFT didn't calculate them, so one may still be lower.", "The magnetic order is undecided, since the lowest states are too close to rank with confidence.", "The gap depends on the order: in r²SCAN+U and on the same k-points, another state, with opposed spins and no net moment, has a gap that is 0.25 eV wider."]}, "run_times": {"this_property": ["HSE06 single point with band energies (20 atoms, 32 k-points, bands at 1 k-point, spin-polarised): 5.7 min on 16 vCPUs (Intel Xeon)."]}}